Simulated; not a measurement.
{"formula": "Tl6SI4", "space_group": "P4/mnc", "property": "the band gap as a Kohn–Sham gap plus an explicit derivative discontinuity", "method": {"name": "the GLLB-SC potential, starting from the crystal as relaxed in r²SCAN+rVV10", "program": "GPAW 26.7.0", "run_in": "GLLB-SC", "in_general": "Kuisma and colleagues' potential (2010) models exact exchange, and jumps when an electron is added. It runs self-consistently on the ground state's structure, in any antiferromagnetic order, without spin–orbit coupling. Against measured gaps (Tran and Blaha's list, 2017), at measured cells, ours err by 0.35 eV without bias for 29 common s–p semiconductors. They average 0.8 eV too high for 19 wide-gap insulators, and 0.9 too low for four copper(I) compounds. GPAW gives the levels and the discontinuity, and our own scripts find the band edges. Any check in JDFTx uses pseudopotentials from an atomic solver of our own, since it can't read GPAW's files."}, "structure": {"cell": {"a": 9.123, "c": 9.635}, "sites": [["Tl", "4e", 0, 0, 0.2999], ["Tl", "8h", 0.1086, 0.3106, 0], ["S", "2a", 0, 0, 0], ["I", "8g", 0.1623, 0.6623, 0.25]], "relaxed_in": "r²SCAN+rVV10", "starting_structure": "a measured one from the Crystallography Open Database"}, "values": {"band_gap_in_GLLB-SC_in_eV": 2.74, "excess_of_the_least_direct_gap_over_the_band_gap_in_GLLB-SC_in_eV": 0}, "notes_on_the_results": {"notes": ["Band gap in GLLB-SC, by GPAW, on the structure that r²SCAN+rVV10 gave: 2.74 eV, direct, at Γ.", "The Kohn–Sham levels lie 1.88 eV apart, and the derivative discontinuity raises the empty ones by 0.86 eV.", "Band gap in r²SCAN+rVV10 itself, by our DFT code in the ground state: 1.75 eV, direct, at Γ."]}, "run_times": {"this_calculation": ["GPAW, GLLB-SC ground state and band-edge search (22 atoms, 3×3×3 k-mesh): 29 min on 16 vCPUs (AMD EPYC)."]}}